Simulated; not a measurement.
{"formula": "Cs2Pa3OsO12", "space_group": "R-3m", "property": "band gap", "method": {"name": "HSE06, without phonons or spin–orbit coupling", "program": "dft", "known_error": "In our one test on a magnet of a 4d or 5d metal HSE06's gap was about 2 eV wider than the measured one, and in 44 magnetic insulators of 3d metals it missed by 0.7 eV on average."}, "notes": ["The least direct gap is taken within one spin.", "Spin–orbit coupling, which is left out, may narrow this gap, as it does those of UO₃'s forms by 0.4 to 1.0 eV (Wei et al., 2025).", "Without it, HSE06's gaps for four of those are 0.3 to 1.3 eV wider than the measured ones.", "HSE06 with spin–orbit coupling isn't set up here for magnets.", "An atomic sphere holds only a third to three quarters of a 4d or 5d ion's spin.", "Coordinates of k are in the reciprocal axes of the conventional cell.", "The remaining notes are on the crystal's structure and ground state.", "Few compounds of Pa have been made, so a missing competing phase is likelier than usual.", "Without a U, r²SCAN can turn an insulating oxide or halide with moments into a metal.", "The magnetic orders were compared without spin–orbit coupling, which is strong on Os, and can change which is lowest.", "r²SCAN can give a metal moments that are too large, or that the real one lacks, and can choose the wrong order."], "caution": "Some of these results are doubtful; see the notes after them.", "values": {"band_gap_eV": 1.09, "gap_type": "indirect", "valence_top_at": "zone-boundary point k = (0, 0, 1.5)", "conduction_bottom_at": "zone-boundary point k = (0.5, 0, 0.5)", "least_direct_gap_eV": 1.22, "least_direct_gap_at": "zone-boundary point k = (0, 0, 1.5)", "band_gap_with_spin_orbit_eV": null, "sizes_of_the_largest_moments_within_atomic_spheres_μB": {"Os": 0.42}}, "structure": {"cell": {"a": 7.975, "c": 18.932}, "sites": [["Cs", "6c", 0, 0, 0.3778], ["Pa", "9d", 0.5, 0, 0.5], ["Os", "3a", 0, 0, 0], ["O", "18h", 0.1119, 0.8881, 0.9443], ["O", "18h", 0.1277, 0.8723, 0.193]], "relaxed_in": "r²SCAN", "starting_structure": "a calculated one from the Alexandria database"}, "ground_state": {"method": "r²SCAN", "program": "dft", "energy_above_hull_meV_per_atom": 50, "band_gap_eV": 0.0, "band_gap_with_spin_orbit_eV": 0.0, "magnetic_order": "ferromagnetic", "kind_of_order_is_decided_in_this_method": false}, "notes_on_the_results": {"notes": ["Both edges belong to the majority spin.", "HSE06 can hold up moments and open a false gap in a compound of a 4d or 5d metal that is really a metal, as many ruthenates and molybdates are.", "The structure was relaxed as a metal's, since r²SCAN leaves it no gap.", "The remaining notes are on the crystal's structure and ground state.", "The magnetic order is undecided, since the lowest states are too close to rank with confidence. The spins lie 7.8 Å or more apart and hardly couple, so they would be paramagnetic at all but the lowest temperatures.", "A distortion to a lower symmetry strains the crystal by up to 0.2% and shifts atoms by up to 0.09 Å, which is averaged out in the structure that is given.", "The ground state's Fermi level lies about 0.3 eV above a gap of about 0.9 eV, with 1 electron between them for every 18 atoms.", "Spin–orbit coupling takes the ground state's density of states at the Fermi level from 0.14 to 0.27 per eV per atom."]}, "run_times": {"this_property": ["HSE06 single point with band energies, 2 runs (18 atoms, 48 k-points, spin-polarised): 7.8 min (bands at 3 k-points) and 12 min (bands at 5 k-points) on 16 vCPUs (Intel Xeon)."]}}